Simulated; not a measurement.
{"formula": "LaRu2", "space_group": "Fd-3m", "property": "relaxed structure and ground state", "method": {"name": "r²SCANh", "program": "dft", "in_general": "The crystal is relaxed with density functional theory in a plane-wave PAW code, using r²SCANh, a hybrid of r²SCAN with a tenth of exact exchange, with spin. DFT starts from a learned potential's guess (PET-MAD or PET-OMat) where that lies near the starting structure, and from the starting structure too where the guess goes far. A few collinear magnetic orders are tried wherever a moment survives, and the relaxation keeps the starting symmetry unless such an order lowers it. All this is at 0 K, for perfectly ordered crystals, without zero-point energy, spin–orbit coupling, a Hubbard U or long-range dispersion forces. Here r²SCAN relaxes each crystal first and searches its magnetic orders. r²SCANh then relaxes it again on a coarser k-mesh, and its energy is corrected to the usual mesh by the change that r²SCAN shows between the two. That leaves an error of about 2 meV per atom in an insulator, and up to 20 in a metal. Where both functionals give a crystal no moments and a gap of over 0.15 eV, and r²SCAN shows that the coarser mesh displaces its structure, that is corrected in the same way.", "caveats": ["In a magnetic alloy or element, r²SCANh has several states of the d orbitals, and one of lower symmetry may lie below this one. In our tests in HSE06 one did in four of eight such metals, by 0.04 to 0.21 eV per atom. Opposed spins can themselves lower the symmetry and reach such a state, so the difference between the two orders may be off by as much."]}, "notes": ["In a magnetic alloy or element, r²SCANh has several states of the d orbitals, and one of lower symmetry may lie below this one. In our tests in HSE06 one did in four of eight such metals, by 0.04 to 0.21 eV per atom. Opposed spins can themselves lower the symmetry and reach such a state, so the difference between the two orders may be off by as much.", "r²SCANh began from r²SCAN's result, and ran on a coarser k-mesh. Its energy is corrected to the usual mesh by the change that r²SCAN shows between the two, which in a metal leaves it uncertain by 5 to 20 meV per atom."], "structure": {"origin_choice": 2, "cell": {"a": 7.716}, "sites": [["La", "8a", 0.125, 0.125, 0.125], ["Ru", "16d", 0.5, 0.5, 0.5]], "relaxed_in": "r²SCANh", "starting_structure": "a measured one from the Crystallography Open Database", "before_relaxation": {"space_group": "Fd-3m", "origin_choice": 2, "cell": {"a": 7.71}, "sites": [["La", "8a", 0.125, 0.125, 0.125], ["Ru", "16d", 0.5, 0.5, 0.5]]}}, "values": {"volume_Å3_per_atom": 19.14, "density_g_per_cm3": 9.86, "formation_energy_eV_per_atom": -0.14, "band_gap_eV": 0.0, "magnetic_order": "ferromagnetic", "net_spin_moment_μB_per_formula_unit": 1.93, "largest_atomic_spin_moment_μB": 1.14}, "measured": ["Measured at an unlisted temperature: a = 7.710 Å (Dewees et al., Journal of the Less-Common Metals 86, L9, 1982; COD 1523459). The relaxed volume is 0.2% larger."], "notes_on_the_results": {"notes": ["Relaxed LaRu₂: space group Fd-3m, 6 atoms in the primitive cell, 19.14 Å³ per atom, 9.86 g/cm³", "Neighbours: La has 12 Ru at 3.20 Å and 4 La at 3.34 Å. Ru has 6 Ru at 2.73 Å and 6 La at 3.20 Å [icosahedron].", "Formation energy: −0.140 eV per atom, from double hcp La (space group P6_3/mmc) and hcp Ru (space group P6_3/mmc).", "Magnetism: undecided, since r²SCANh can't rank its best parallel and opposed orders. The results here are for the one that is ferromagnetic, with a net moment of 1.93 μB per formula unit (μ₀M = 0.391 T). The moments within atomic spheres, whose radii are about 0.4 of each atom's shortest bond and so grow with it, are La −0.18, Ru 1.14 μB. r²SCAN searched the magnetic orders from seven collinear starts, and its best with opposed spins was then relaxed in r²SCANh too. In r²SCANh that lies 14.3 meV per Ru above parallel spins, give or take 30 on these k-meshes, which is too little to rank them. In r²SCAN itself, the best order with opposed spins lies 0.6 meV per magnetic atom below parallel spins.", "r²SCAN had relaxed the crystal to 18.93 Å³ per atom.", "Band gap (r²SCANh): none, so it is a metal."]}, "run_times": {"this_calculation": ["r²SCAN single point, 18 runs: from 4 s (6 atoms, 128 k-points, spin-polarised) to 53 s (12 atoms, 216 k-points, spin-polarised, light settings) on 4 vCPUs, summing to 3.9 min.", "r²SCAN single point, 5 runs (12 atoms, spin-polarised): from 8 s (256 k-points, light settings) to 28 s (400 k-points) on 16 vCPUs (AMD EPYC), summing to 89 s.", "r²SCAN relaxation, 2 runs (6 atoms, 7×7×7 k-mesh, spin-polarised): 11 s (4 steps) and 13 s (5 steps) on 4 vCPUs (AMD EPYC).", "r²SCAN relaxation (12 atoms, 512 k-points, spin-polarised, 9 steps): 58 s on 16 vCPUs (AMD EPYC).", "r²SCANh single point, 4 runs: from 40 s (6 atoms, 128 k-points) to 4.4 min (12 atoms, 64 k-points, spin-polarised) on 16 vCPUs (Intel Xeon), summing to 13 min.", "r²SCANh relaxation, 2 runs (spin-polarised, 5 steps): 3.2 min (6 atoms, 128 k-points) and 17 min (12 atoms, 64 k-points) on 16 vCPUs (Intel Xeon).", "Together these used 9.7 vCPU-hours."]}}